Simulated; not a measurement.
{"formula": "Mo2O3(PO4)2", "space_group": "P2_1/m", "property": "electric field gradients and quadrupole couplings", "method": {"name": "r²SCAN", "program": "dft", "known_error": "In our tests on 74 crystals, 83 quadrupole couplings of various elements lay typically 10% from the measured ones, and within 25% four times in five, though small ones can be far off."}, "notes": ["The gradients are for atoms at rest. Vzz is the tensor's principal value of largest size. A coupling is the size of eQVzz/h, for the isotope's tabulated quadrupole moment Q (Stone, IAEA, INDC(NDS)-0833, 2021). A site's number counts its element's sites in the structure's order.", "The remaining notes are on the crystal's structure and ground state.", "The gap in r²SCAN is typically 20 to 30% too narrow, by our tests."], "caution": "Some of these results are doubtful; see the notes after them.", "structure": {"cell": {"a": 7.54, "b": 6.349, "c": 9.037, "beta": 105.06}, "sites": [["Mo", "2e", 0.1035, 0.25, 0.2142], ["Mo", "2e", 0.3258, 0.25, 0.6496], ["P", "2e", 0.5657, 0.25, 0.3822], ["P", "2e", 0.9913, 0.25, 0.8317], ["O", "2e", 0.1005, 0.25, 0.7048], ["O", "2e", 0.1275, 0.25, 0.9863], ["O", "2e", 0.145, 0.25, 0.4135], ["O", "2e", 0.3996, 0.25, 0.2493], ["O", "2e", 0.4699, 0.25, 0.8225], ["O", "2e", 0.5187, 0.25, 0.5393], ["O", "2e", 0.8734, 0.25, 0.1553], ["O", "4f", 0.1347, 0.5578, 0.199], ["O", "4f", 0.3108, 0.5545, 0.6173]], "relaxed_in": "r²SCAN", "starting_structure": "a calculated one from the Alexandria database"}, "values": {"sites": {"Mo1": {"Vzz_1e21_V_per_m2": -9.58, "asymmetry": 0.74, "isotope": "95Mo", "quadrupole_coupling_size_MHz": 5.09, "highest_NQR_line_MHz": 1.41}, "Mo2": {"Vzz_1e21_V_per_m2": -5.1, "asymmetry": 0.84, "isotope": "95Mo", "quadrupole_coupling_size_MHz": 2.71, "highest_NQR_line_MHz": 0.736}, "P1": {"Vzz_1e21_V_per_m2": -2.85, "asymmetry": 0.35}, "P2": {"Vzz_1e21_V_per_m2": 3.68, "asymmetry": 0.4}, "O1": {"Vzz_1e21_V_per_m2": 9.65, "asymmetry": 0.53, "Vzz_axis": "towards a neighbouring P", "isotope": "17O", "quadrupole_coupling_size_MHz": 5.97, "highest_NQR_line_MHz": 1.71}, "O2": {"Vzz_1e21_V_per_m2": 9.31, "asymmetry": 0.1, "Vzz_axis": "towards a neighbouring P", "isotope": "17O", "quadrupole_coupling_size_MHz": 5.76, "highest_NQR_line_MHz": 1.72}, "O3": {"Vzz_1e21_V_per_m2": -3.87, "asymmetry": 0.89, "Vzz_axis": "along a", "isotope": "17O", "quadrupole_coupling_size_MHz": 2.39, "highest_NQR_line_MHz": 0.645}, "O4": {"Vzz_1e21_V_per_m2": 8.84, "asymmetry": 0.01, "Vzz_axis": "towards a neighbouring P", "isotope": "17O", "quadrupole_coupling_size_MHz": 5.47, "highest_NQR_line_MHz": 1.64}, "O5": {"Vzz_1e21_V_per_m2": -5.93, "asymmetry": 0.15, "Vzz_axis": "towards a neighbouring Mo", "isotope": "17O", "quadrupole_coupling_size_MHz": 3.67, "highest_NQR_line_MHz": 1.1}, "O6": {"Vzz_1e21_V_per_m2": 9.95, "asymmetry": 0.12, "Vzz_axis": "towards a neighbouring P", "isotope": "17O", "quadrupole_coupling_size_MHz": 6.16, "highest_NQR_line_MHz": 1.84}, "O7": {"Vzz_1e21_V_per_m2": 6.57, "asymmetry": 0.59, "Vzz_axis": "along b", "isotope": "17O", "quadrupole_coupling_size_MHz": 4.07, "highest_NQR_line_MHz": 1.15}, "O8": {"Vzz_1e21_V_per_m2": 9.98, "asymmetry": 0.18, "Vzz_axis": "at 12° to its shortest bond (to P)", "isotope": "17O", "quadrupole_coupling_size_MHz": 6.18, "highest_NQR_line_MHz": 1.84}, "O9": {"Vzz_1e21_V_per_m2": 10.4, "asymmetry": 0.4, "Vzz_axis": "at 13° to its shortest bond (to P)", "isotope": "17O", "quadrupole_coupling_size_MHz": 6.41, "highest_NQR_line_MHz": 1.87}}}, "ground_state": {"method": "r²SCAN", "program": "dft", "energy_above_hull_meV_per_atom": 7, "magnetic_order": "none"}, "notes_on_the_results": {"notes": ["By Löwdin's projections, O6's p orbital along the axis of Vzz holds 1.53 electrons, and the two across it 1.75 each on average; O8's p orbital along the axis of Vzz holds 1.52 electrons, and the two across it 1.76 each on average; O9's p orbital along the axis of Vzz holds 1.52 electrons, and the two across it 1.75 each on average. These counts move charge from anions to cations, so they compare only between sites with like neighbours, and to about 0.03 electron. In our tests such counts followed large changes of a gradient, but not always those of about 10%.", "Where the asymmetry is near 1, Vzz's sign and axis say little.", "The remaining notes are on the crystal's structure and ground state.", "The crystal lies 7 meV per atom above another structure of this formula, one built by analogy with a form of W₂P₂O₁₁, in space group Pnma."]}, "run_times": {"this_property": ["r²SCAN single point with electric field gradients (30 atoms, 100 k-points): 14 s on 16 vCPUs (AMD EPYC).", "r²SCAN single point (30 atoms, 100 k-points): 23 s on 16 vCPUs (AMD EPYC).", "Together these used 9.9 vCPU-minutes."]}}